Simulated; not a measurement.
{"formula": "Ag5AuGa2", "space_group": "Immm", "property": "Bader charges", "method": {"name": "r²SCAN, with Bader's analysis of the density", "program": "our DFT code", "known_error": "In our tests on over 100 crystals, our DFT code's and VASP's mean charges of an element differed by 0.01 e in the median, and by about 0.3 e at most, in perchlorates, where our DFT code's match a calculation with all the electrons."}, "notes": ["Sites are numbered by element in the order of the structure's list, and are given only where an element's atoms differ by 0.05 e or more.", "A Bader charge is not an oxidation state: in a salt it's usually smaller, and in an alloy it also counts how the atoms share the space.", "Our own script averages the atoms' charges, and gives any maximum of the density on a bond between two like atoms of a non-metal or metalloid to those atoms.", "Electrons between the atoms, as in an electride, count as an atom's unless the density has a maximum there.", "The values leave out spin–orbit coupling."], "structure": {"cell": {"a": 2.898, "b": 8.977, "c": 10.465}, "sites": [["Ag", "2a", 0, 0, 0], ["Ag", "8l", 0, 0.2685, 0.3676], ["Au", "2d", 0.5, 0, 0.5], ["Ga", "4i", 0, 0, 0.2628]], "relaxed_in": "r²SCAN", "starting_structure": "a calculated one from the Alexandria database"}, "values": {"mean_charges_e": {"Ag": -0.04, "Au": -0.41, "Ga": 0.31}, "charges_of_unlike_sites_e": {"Ag1": -0.08, "Ag2": -0.03}, "mean_basin_volumes_Å3": {"Ag": 17.1, "Au": 21.1, "Ga": 14.8}}, "ground_state": {"method": "r²SCAN", "program": "our DFT code", "energy_above_hull_meV_per_atom": 79, "magnetic_order": "none"}, "run_times": {"this_property": ["Our DFT code, r²SCAN single point with Bader charges (8 atoms, 648 k-points): 28 s on 4 vCPUs (AMD EPYC)."]}}